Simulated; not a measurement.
{"formula": "AgTcO4", "space_group": "I4_1/a", "property": "effective masses", "method": {"name": "r²SCAN without spin–orbit coupling or phonons, as the bare bands' conductivity masses, averaged over each edge's carriers at 300 K", "program": "The DFT code and BoltzTraP2 26.3.1", "known_error": "In our tests against HSE06 with spin–orbit coupling, r²SCAN's mean masses were 8% off for the electrons of 12 semiconductors and 13% off for the holes of nine, which were mostly too light."}, "notes": ["A carrier's mass is the harmonic mean over directions.", "The distance to the next band is the least at one k-point, among the states within 0.1 eV of the edge.", "Coordinates of k are in the reciprocal axes of the conventional cell.", "The remaining notes are on the crystal's structure and ground state.", "r²SCAN puts Cu's and Ag's filled d levels too high, so such a compound's gap is typically 0.8 to 1.5 eV too narrow, and can close."], "values": {"electron_mass_mₑ": 1.4, "electron_masses_by_direction_mₑ": {"in the ab plane": 1.2, "along c": 2.2}, "electron_density_of_states_mass_mₑ": 2.1, "effective_density_of_conduction_states_at_300_K_per_cm3": 7.7e+19, "conduction_bottom_at": "near k = (0, 0, 0.52)", "distance_to_the_next_conduction_band_eV": 0.24, "hole_mass_mₑ": 3.0, "hole_masses_by_direction_mₑ": {"in the ab plane": 2.0, "along c": 34}, "hole_density_of_states_mass_mₑ": 10, "effective_density_of_valence_states_at_300_K_per_cm3": 8.3e+20, "valence_top_at": "near k = (0.16, 0.35, 0)", "distance_to_the_next_valence_band_eV": 0.05}, "structure": {"origin_choice": 2, "cell": {"a": 5.292, "c": 11.596}, "sites": [["Ag", "4a", 0, 0.25, 0.125], ["Tc", "4b", 0, 0.25, 0.625], ["O", "16f", 0.1358, 0.0168, 0.7085]], "relaxed_in": "r²SCAN", "starting_structure": "a measured one from the Crystallography Open Database"}, "ground_state": {"method": "r²SCAN", "program": "dft", "energy_above_hull_meV_per_atom": 0, "magnetic_order": "none"}, "run_times": {"this_property": ["r²SCAN single point with band energies, 3 runs (12 atoms, 75 k-points): from 6 s (bands at 21 k-points) to 10 s (bands at 67 k-points) on 4 vCPUs (AMD EPYC), summing to 22 s.", "r²SCAN single point with band energies, 4 runs (12 atoms, 75 k-points): from 8 s (bands at 291 k-points) to 10 s (bands at 320 k-points) on 16 vCPUs (AMD EPYC), summing to 38 s.", "BoltzTraP2, band interpolation and Boltzmann transport (12 atoms, 7 bands, 601 irreducible k-points): 35 s on 4 vCPUs (Intel Xeon).", "Together these used 14 vCPU-minutes."]}}